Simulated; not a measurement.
{"formula": "Ba2AgTeO6", "space_group": "I4/m", "property": "refractive index and optical absorption", "method": {"name": "r²SCAN by independent particles, moved to HSE06's gap, without excitons, local fields, phonons or spin–orbit coupling", "program": "dft", "known_error": "We have no test on magnets, and in our tests on 54 other crystals with direct gaps over 1.2 eV, it missed the refractive index measured below the gap by 3% on average."}, "notes": ["The onsets share the error of HSE06's gap. We have no test on such magnets, and in our tests on 44 magnetic insulators of 3d metals HSE06 missed the measured gap by 0.7 eV on average.", "The remaining notes are on the crystal's structure and ground state.", "r²SCAN can choose the wrong magnetic order, or give one to a crystal that really has none."], "caution": "Some of these results are doubtful; see the notes after them.", "values": {"refractive_index_at_long_wavelengths": 2.47, "electronic_permittivity": 6.1, "refractive_index_at_589_nm": 2.53, "refractive_index_at_589_nm_by_polarisation": {"across c": 2.65, "along c": 2.3}, "birefringence_at_long_wavelengths": 0.483, "birefringence_at_589_nm": 0.458, "abbe_number": null, "onset_of_direct_absorption_at_1_per_μm_eV": 1.61, "onset_above_band_gap_eV": 0.1, "onset_of_direct_absorption_at_10_per_μm_eV": 1.65, "direct_absorption_at_589_nm_per_μm": 14, "efficiency_of_an_ideal_solar_cell_0.5_μm_thick_by_direct_absorption_percent": 28.0}, "structure": {"cell": {"a": 5.741, "c": 8.952}, "sites": [["Ag", "2a", 0, 0, 0], ["Ba", "4d", 0, 0.5, 0.25], ["Te", "2b", 0, 0, 0.5], ["O", "4e", 0, 0, 0.2858], ["O", "8h", 0.2197, 0.3081, 0]], "relaxed_in": "r²SCAN", "starting_structure": "a calculated one, made by putting other elements into a structure from the Materials Project or the Crystallography Open Database and relaxing it with the learned potential PET-OMat"}, "ground_state": {"method": "r²SCAN", "program": "dft", "energy_above_hull_meV_per_atom": 0, "magnetic_order": "antiferromagnetic"}, "notes_on_the_results": {"notes": ["Every transition is moved up by 1.04 eV, which makes the least direct gap 1.61 eV, as in HSE06. The band gap in HSE06 is 1.52 eV, and without phonons nothing is absorbed between the two.", "The transition across r²SCAN's least direct gap is weak: its Kane energy 2|p|²/m is 0.09 eV, as a mean over polarisations (0.07 across c and 0.12 along c). No transition at that point up to 3.0 eV higher has a mean Kane energy of 1 eV. But absorption is strong just above that gap, so the transition across the least direct gap doesn't describe the edge.", "Up to 9 eV, the mean ε₂, smoothed, has peaks of 6.3 at 1.8 eV, 5.2 at 2.3 eV, 4.1 at 3.3 eV and 1.8 at 5.5 eV.", "Light of 589 nm lies above the direct gap, so the index there is the real part of a complex one, which we haven't tested and which can change fast with the wavelength. The mean index doesn't rise from 656 nm to 486, where it is 2.21 and 1.97, so it has no Abbe number.", "Sunlight (AM1.5G) offers 28.4 mA/cm² above the band gap of 1.52 eV, of which a film 500 nm thick on a mirror, with no reflection at its front, absorbs 25.0 by direct transitions. With only the radiative loss of a perfect absorber with that gap, a film's efficiency would be 28.0%. That is as uncertain as the absorption near the edge.", "The shift exceeds the gap that it corrects, so the strength of the absorption near the edge is uncertain. Where that absorption is strong, the index is uncertain too, even at long wavelengths. In a magnet one shift for all transitions is crude, and those within an ion's own shell, which colour many such crystals, are missing. Its magnetic order, with its orbitals, has less symmetry than the given structure, and so adds to any difference between polarisations. Domains, or warmth, would average that part out. If p, d or f levels of Te form a band edge, spin–orbit coupling mixes them, which can brighten a weak or forbidden transition, though not one that parity forbids.", "The order of its spins splits polarisations that the given structure makes alike, so the spread of the onsets is unsure, and the birefringence may owe something to that order.", "The remaining notes are on the crystal's structure and ground state.", "Without a U, the gap in r²SCAN of a compound with moments on an open d shell can be several times too narrow."]}, "run_times": {"this_property": ["HSE06 single point with band energies (20 atoms, 24 k-points, bands at 10 k-points, spin-polarised): 82 s on 16 vCPUs (AMD EPYC).", "r²SCAN single point with independent-particle optics, 2 runs (20 atoms, 256 k-points, spin-polarised): 2.1 min (1 k-point for the optics, 47 empty bands) and 66 min (83 empty bands) on 16 vCPUs (AMD EPYC).", "Together these used 18 vCPU-hours."]}}